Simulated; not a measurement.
{"formula": "Sc3NiAl3Sn2", "space_group": "P-62m", "property": "relaxed structure and formation energy", "method": {"name": "r²SCAN", "program": "dft", "known_error": "On alloys and other crystals with few anions or none in our tests, it missed measured formation enthalpies by 0.05 eV per atom and volumes by 1.5% on average. Its competing phases and elements may have used any of our builds. Put on one zero, their energies agreed within 0.13 meV per atom in nine of ten, but about one magnetic run in fifty ended in another state."}, "notes": ["A learned potential took the relaxation's first steps, and DFT finished it. No distortion of lower symmetry was looked for, except any that an order of spins or orbitals brings, so the crystal may be unstable against one.", "The values with spin–orbit coupling rest on a further run, with no atom moved. All the others leave it out.", "The hull is built from a list of measured and predicted phases of these elements, in the same method. Most of those were relaxed by a learned potential and then loosely by DFT, which in a few left the potential's cell as it was.", "In our tests the cohesive energies of 22 transition metals missed by 0.4 eV per atom on average, and a compound carries its elements' errors in proportion.", "The states at the Fermi level are averaged over about 0.1 eV.", "The formation energy is relative to hcp Sc (ferromagnetic in r²SCAN, unlike the real metal; the moments lower that metal by about 40 meV per Sc atom), ferromagnetic fcc Ni, fcc Al and grey Sn.", "Our list of phases has no other structure of this formula, so none was compared.", "r²SCAN puts grey tin, the reference for Sn, about 0.1 eV per atom too far below white tin, the metal (against the real difference in Mehl et al., arXiv:2010.07168). So a metal's formation energy can be about 0.1 eV too high for each Sn atom, as our fit to measured intermetallics also finds, with a wide scatter. That changes its energy above the hull only where elemental Sn is a competing phase."], "values": {"formation_energy_eV_per_atom": -0.617, "energy_above_hull_meV_per_atom": 35, "cohesive_energy_eV_per_atom": 4.4, "band_gap_eV": 0.0, "states_at_fermi_level_per_eV_per_atom": 0.59, "unenhanced_sommerfeld_coefficient_mJ_per_K2_per_mol_of_atoms": 1.39, "density_g_per_cm3": 4.96, "volume_Å3_per_atom": 19.03, "magnetic_order": "none", "formation_energy_with_spin_orbit_eV_per_atom": -0.618, "band_gap_with_spin_orbit_eV": 0.0, "states_at_fermi_level_with_spin_orbit_per_eV_per_atom": 0.59, "dimensions_of_bonding": 3, "is_polar": false, "nearest_neighbours_Å": {"Ni–Al": 2.55, "Sc–Ni": 2.67, "Al–Sn": 2.8}, "neighbours": {"Sc": "1 Ni at 2.67 Å, 4 Sn at 2.97 Å and 6 Al (4 at 3.08 and 2 at 3.43 Å)", "Ni": "6 Al at 2.55 Å and 3 Sc at 2.67 Å", "Al": "2 Ni at 2.55 Å, 2 Al at 2.68 Å, 2 Sn at 2.80 Å and 6 Sc (4 at 3.08 and 2 at 3.43 Å)", "Sn": "3 Al at 2.80 Å and 6 Sc at 2.97 Å"}, "shortest_distances_of_other_pairs_Å": {"Sc–Sc": 3.77}, "lowest_mixture_of_other_formulas": [{"formula": "Sc11Al2Sn8", "space_group": "I4/mmm", "share_of_atoms": 0.5, "formation_energy_eV_per_atom": -0.707, "structure_is_by_analogy": true}, {"formula": "Ni2Al3", "space_group": "P-3m1", "share_of_atoms": 0.278, "formation_energy_eV_per_atom": -0.64, "structure_is_from": "the Materials Project"}, {"formula": "ScAl3", "space_group": "Pm-3m", "share_of_atoms": 0.159, "formation_energy_eV_per_atom": -0.481, "structure_is_from": "the Materials Project"}, {"formula": "ScSn", "space_group": "I4_1/amd", "share_of_atoms": 0.064, "formation_energy_eV_per_atom": -0.695, "structure_is_by_analogy": true}], "energy_above_that_mixture_meV_per_atom": 35}, "structure": {"cell": {"a": 6.991, "c": 4.047}, "sites": [["Sc", "3f", 0.3825, 0, 0], ["Ni", "1a", 0, 0, 0], ["Al", "3g", 0.7783, 0, 0.5], ["Sn", "2d", "1/3", "2/3", 0.5]], "relaxed_in": "r²SCAN", "before_relaxation": {"source": "a calculated one from the Alexandria database", "space_group": "P-62m", "cell": {"a": 7.031, "c": 4.061}, "sites": [["Sc", "3f", 0.3836, 0, 0], ["Ni", "1a", 0, 0, 0], ["Al", "3g", 0.7776, 0, 0.5], ["Sn", "2d", "1/3", "2/3", 0.5]]}}, "notes_on_the_results": {"notes": ["No lower state came from starting with parallel or opposed spins. The first, coarse run had moments, which died in the relaxation."]}, "run_times": {"relaxation_and_ground_state": ["The learned potential PET-OMat, first guess at the structure, which DFT may not use (9 atoms): 9 s on 4 vCPUs (AMD EPYC).", "r²SCAN single point, 10 runs: from 8 s (9 atoms, 250 k-points, light settings) to 23 s (18 atoms, 5×5×5 k-mesh, spin-polarised, light settings) on 4 vCPUs (AMD EPYC), summing to 2.4 min.", "r²SCAN single point, 2 runs (18 atoms, spin-polarised, light settings): 22 s (180 k-points) and 35 s (162 k-points) on 16 vCPUs (AMD EPYC).", "r²SCAN relaxation, 2 runs (9 atoms, 243 k-points, spin-polarised, 4 steps): 13 to 16 s each on 16 vCPUs (AMD EPYC).", "r²SCAN single point with band energies (9 atoms, 360 k-points, bands at 134 k-points): 10 s on 16 vCPUs (AMD EPYC).", "r²SCAN single point with density of states (9 atoms, 175 k-points, 1,400-point k-mesh for the density of states): 16 s on 4 vCPUs (AMD EPYC).", "r²SCAN+SOC single point with density of states (9 atoms, 175 k-points, 1,400-point k-mesh for the density of states): 19 s on 16 vCPUs (AMD EPYC).", "Together these used 42 vCPU-minutes."]}}